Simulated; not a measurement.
{"formula": "Sc2MgGa", "space_group": "Fm-3m", "property": "Bader charges", "method": {"name": "r²SCAN, with Bader's analysis of the density", "program": "our DFT code", "known_error": "In our tests on over 100 crystals, our DFT code's and VASP's mean charges of an element differed by 0.01 e in the median, and by about 0.3 e at most, in perchlorates, where our DFT code's match a calculation with all the electrons."}, "notes": ["A Bader charge is not an oxidation state: in a salt it's usually smaller, and in an alloy it also counts how the atoms share the space.", "Our own script averages the atoms' charges, and gives any maximum of the density on a bond between two like atoms of a non-metal or metalloid to those atoms.", "Electrons between the atoms, as in an electride, count as an atom's unless the density has a maximum there."], "values": {"mean_charges_e": {"Sc": 1.19, "Mg": 0.73, "Ga": -3.12}, "mean_basin_volumes_Å3": {"Sc": 14.3, "Mg": 12.3, "Ga": 39.9}}, "structure": {"cell": {"a": 6.862}, "sites": [["Sc", "8c", 0.25, 0.25, 0.25], ["Mg", "4a", 0, 0, 0], ["Ga", "4b", 0.5, 0.5, 0.5]], "relaxed_in": "r²SCAN", "starting_structure": "a calculated one from the Materials Project"}, "ground_state": {"method": "r²SCAN", "program": "our DFT code", "energy_above_hull_meV_per_atom": 47, "magnetic_order": "none"}, "run_times": {"this_property": ["Our DFT code, r²SCAN single point with Bader charges (4 atoms, 14×14×14 k-mesh): 9 s on 4 vCPUs (AMD EPYC)."]}}